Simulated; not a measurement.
{"fragment": "MoO2(C2H5)Br", "formula": "MoC2H5O2Br", "face": "Mo(110)", "about": "Part of a network of reactions for the thermal atomic layer deposition of Mo on itself. The slab was cut from the crystal at rev-vdW-DF2's lattice (a = 3.149 Å), and is 6.7 Å thick, with its lowest 50% of atoms held. In rev-vdW-DF2's tests of this slab with Cl, CO and an adatom, a finer k-mesh than the energies' moved an energy of adsorption by up to 0.03 eV (1.5%), a wider cell (where the site was the same) by 0.02 eV (0.8%), and more held layers by 0.02 eV (0.9%), where the percentages are of those energies' mean size. ", "method": "Plane-wave PAW DFT. rev-vdW-DF2 made the structures and vibrations, from starts that learned potentials proposed, and r²SCAN+rVV10, optB88-vdW and RPBE are single points on those structures. optB88-vdW is close kin to rev-vdW-DF2, so their agreement shows little, and RPBE has no dispersion, so it binds large fragments too weakly. A star marks what is adsorbed. Each fragment is alone in its cell on a clean face, where a film that grows is crowded and rough. Energies are electronic, with no zero-point energy unless they say so. The slab is Mo64, with its lowest 32 atoms held, in a cell of 1.12 nm² by 25 Å, with a dipole correction. Its k-mesh is 2×2 shifted for structures and 3×3 for energies, which are extrapolated from a Gaussian smearing of 0.2 eV. Each energy had a search for lower electronic states. rev-vdW-DF2's also tested for a magnet, and the other methods have spin only where it found one. Free molecules and solids were relaxed in rev-vdW-DF2 too, in cells and meshes of their own, and each method has one cutoff for them and the slab. Atoms count as bonded within 1.22 times the sum of their covalent radii plus 0.1 Å, and hollows of different stacking aren't told apart. Wavenumbers are with the slab held still, so by the reduced mass the stretch of a bond to one of its atoms is too low, by up to about half where that atom is much the lighter.", "search": "The learned potential PET-MAD relaxed 112 starts, which were made by docking it at random sites. It then tried 96 changes to the lowest. Another learned potential relaxed 144 more starts. DFT relaxed 5 of the proposed structures.", "known_errors": ["Against 9 binding energies of H, O and small molecules on Ru, Rh and Ir, derived from measurements, the mean absolute error was 0.33 eV (29% of the mean size) in rev-vdW-DF2, 0.49 (43%) in r²SCAN+rVV10, 0.33 (29%) in optB88-vdW and 0.29 (25%) in RPBE. In rev-vdW-DF2, all of them were too strong. RPBE's error is mostly that of NH₃ and two alkanes, which it binds too weakly or not at all. In rev-vdW-DF2, 7 differences between them of over 0.2 eV (0.61 on average) were 25% off, and 100% had the right sign. So rev-vdW-DF2 missed our pass mark (0.2 eV and 25%, with differences under 50% off and 85% right in sign). Trends between faces are barely tested. No measured case had a halogen, a precursor or a large ligand, or was on Mo or a compound.", "In all 26 whole reactions that were checked against tabulated enthalpies (of metal halides, carbonyls and RuO₄), all four methods put the way from the gaseous precursor to the film too far uphill, by a mean 1.6 to 1.9 eV a molecule (47% to 57% of the mean size). Their spread doesn't show this error, and how it's shared among the steps is unknown.", "A random 75 early fragments were searched again, about three times as hard and from another seed. In rev-vdW-DF2 that found a state over 0.1 eV lower (3% of a mean formation energy) in 6 of them, by at most 0.8 eV. The larger ones among them had had about 50 to 65 starts on PET-MAD, where later ones have 112."], "first_starts_that_became_something_else_on_PET-MAD": {"MoO2(C2H5)* + Br*": 45, "MoO(C2H5)Br* + O*": 11, "MoO(C2H5)* + Br* + O*": 5}, "formation_energy_eV": {"reaction": "Mo(solid) + HBr(g) + 2 CH4(g) + 2 H2O(g) → MoO2(C2H5)Br* + 4 H2(g)", "rev-vdW-DF2": -3.27, "r²SCAN+rVV10": -3.58, "optB88-vdW": -3.48, "RPBE": -1.08, "range": "2.50 eV, 88% of their mean size (0.31 eV without RPBE)", "signs": "agree"}, "in_rev-vdW-DF2": {"bonded": "Mo to 4 Mo; Br to 3 Mo; C to 1 Mo; O to 3 Mo (×2)", "bonds_to_the_slab_Å": {"Mo1–Mo(s)": [2.48, 2.59, 2.65, 2.92], "Br2–Mo(s)": [2.8, 2.87, 2.91], "C3–Mo(s)": [2.61], "O10–Mo(s)": [2.1, 2.11, 2.17], "O11–Mo(s)": [2.11, 2.11, 2.13]}, "own_bonds_Å": {"Mo1–Br2": 2.65, "Mo1–C3": 2.17, "Mo1–C6": 2.56, "C3–C6": 1.53, "C6–H7": 1.14, "Mo1–O10": 2.12, "Mo1–O11": 2.27}, "bader_charge_e": -2.22, "bader_charges_e": {"Mo1": 0.88, "Br2": -0.52, "C3": -0.33, "C6": -0.02, "O10": -1.1, "O11": -1.11}, "work_function_eV": {"clean": 4.84, "with_it": 4.07}, "d_band_centre_of_the_bonded_atoms_when_clean_eV": -0.21, "largest_move_of_a_slab_atom_Å": 0.23, "wavenumbers_cm-1": "45 79 99 105 118 148 186 195 235 247 272 318 325 369 446 454 457 479 635 883 906 971 1106 1135 1344 1374 1377 1467 2544 2605 2967 2999 3040", "poses_and_their_eV_above_it_on_the_structures_mesh": [["Mo to 4 Mo; Br to 3 Mo; C to 1 Mo; O to 3 Mo (×2)", 0.0], ["Mo to 4 Mo; Br to 3 Mo; C to 1 Mo; H to 1 Mo; O to 3 Mo (×2)", 0.0], ["Mo to 4 Mo; Br to 3 Mo; C to 1 Mo; O to 3 Mo (×2)", 0.02], ["Mo to 4 Mo; Br to 3 Mo; C to 2 Mo; H to 1 Mo; O to 2 Mo; O to 3 Mo", 0.07], ["Mo to 4 Mo; Br to 3 Mo; O to 3 Mo; O to 2 Mo", 0.09]], "structure_Å": "Mo1 0.00 0.00 1.88; Br2 -0.43 2.57 2.39; C3 1.97 -0.30 2.72; H4 2.71 -1.05 2.28; H5 2.55 0.60 2.94; C6 1.26 -0.90 3.92; H7 0.14 -0.64 3.96; H8 1.63 -0.49 4.87; H9 1.28 -1.99 3.95; O10 0.26 -2.05 1.39; O11 -2.20 -0.23 1.39; Mo(s) -1.00 -1.18 -0.06; Mo(s) -1.83 1.46 0.13; Mo(s) 1.79 -1.04 0.22; Mo(s) 0.97 1.55 0.05; Mo(s) -0.05 4.06 0.05; Mo(s) 0.03 -3.67 0.08; Mo(s) -3.66 -1.03 0.10"}, "run_times": ["a search for a fragment's poses with the learned potential PET-MAD (75 atoms): 594 s on 16 vCPUs (AMD EPYC).", "relaxations with a learned potential, and not DFT (75 atoms): 30 s on one shared H100.", "rev-vdW-DF2 relaxation of a slab, 6 runs (64 to 75 atoms): 29 to 404 s each on 16 vCPUs (AMD EPYC).", "rev-vdW-DF2 single point on a slab, with a search for lower electronic states, 3 runs (64 to 75 atoms): 20 to 291 s each on 16 vCPUs (AMD EPYC).", "r²SCAN+rVV10 single point on a slab, with a search for lower electronic states, 2 runs (64 to 75 atoms): 166 to 238 s each on 16 vCPUs (AMD EPYC).", "optB88-vdW single point on a slab, with a search for lower electronic states, 2 runs (64 to 75 atoms): 41 to 54 s each on 16 vCPUs (AMD EPYC).", "RPBE single point on a slab, with a search for lower electronic states, 2 runs (64 to 75 atoms): 45 to 66 s each on 16 vCPUs (AMD EPYC, Intel Xeon).", "rev-vdW-DF2 force constants of an adsorbate by finite differences in the DFT code, 2 runs (75 atoms): 662 to 1,244 s each on 16 vCPUs (AMD EPYC, Intel Xeon)."]}